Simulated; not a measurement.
{"formula": "La2SiO5", "space_group": "C2/c", "property": "point defect", "of": {"defect": "Cl on O's site", "site": ["O", "4e", 0, 0.248, 0.25]}, "method": {"name": "HSE06 supercell at one k-point, with the atoms held where r²SCAN left them after a search in PBEsol, and corrected for its size", "program": "VASP 6.6.1, with our DFT code for the band gap and the permittivities, and pydefect 0.10.1 for the correction"}, "notes": ["Only the nearest neighbours are listed, so longer bonds may be left out.", "The remaining notes are on the crystal's structure and ground state.", "The gap in r²SCAN is typically 20 to 30% too narrow, by our tests."], "caution": "Some of these results are doubtful; see the notes after them.", "values": {"host_band_gap_eV": 5.57, "stable_charges": null, "transition_levels": [{"charges": "+1/0", "above_valence_band_eV": null, "below_conduction_band_eV": null}]}, "structure": {"cell": {"a": 11.433, "b": 11.853, "c": 11.655, "beta": 98.8}, "sites": [["La", "8f", 0.0253, 0.1383, 0.4294], ["La", "8f", 0.1411, 0.3571, 0.9302], ["La", "8f", 0.1915, 0.3327, 0.2575], ["Si", "4e", 0, 0.8725, 0.25], ["Si", "8f", 0.1683, 0.4023, 0.5595], ["O", "4e", 0, 0.248, 0.25], ["O", "8f", 0.0217, 0.0514, 0.637], ["O", "8f", 0.0595, 0.3123, 0.5389], ["O", "8f", 0.1155, 0.2077, 0.7898], ["O", "8f", 0.1293, 0.4818, 0.1197], ["O", "8f", 0.1659, 0.22, 0.0767], ["O", "8f", 0.2047, 0.4439, 0.4344], ["O", "8f", 0.2159, 0.1567, 0.3661]], "relaxed_in": "r²SCAN", "starting_structure": "a calculated one from the Materials Project"}, "ground_state": {"method": "r²SCAN", "program": "our DFT code", "energy_above_hull_meV_per_atom": 76, "magnetic_order": "none"}, "notes_on_the_results": {"notes": ["Charges from +1 to −1 were calculated, in a supercell of 96 atoms whose images lie 11.4 Å apart. There, at one mean-value k-point, away from Γ, VASP relaxed twelve defect structures with PBEsol, and then, with r²SCAN, the best at each charge that the defect held. A relaxation stops, often at its first step in the second functional, once it is predicted to gain under 4 meV more in the first or 8 meV in the second, and that gain is counted. One that runs out of steps may have up to 50 meV left. The size correction (after Kumagai and Oba) uses a static permittivity of 11.6 to 15.0 by axis. Of three sites it is on the one that is lowest at a charge of +1, by 0.94 and 1.23 eV in PBEsol. Its other charges were started only there, and on another site its levels may differ. Of the eight sites that O has, only three were calculated.", "VASP then ran HSE06 on three of the defect's structures and on the perfect cell, with the atoms held. Those are the states that were stable in r²SCAN or might become so, and the hybrid hasn't tested any other charge. The valence-band top is the perfect cell's highest level, moved by r²SCAN's step from its k-point to the true top, and the gap of 5.6 eV is HSE06's by our DFT code.", "The study in r²SCAN has these doubts. At a charge of 0 the electron settles on La, whose empty 4f levels r²SCAN puts too low, so that charge's energy and levels aren't settled. The hybrid ran only on its structures, so a level beside a charge of 0 isn't settled here either.", "As the Fermi level rises through the gap, the defect's charge seems to go from +1 to 0. (+1/0) isn't settled, and came out 5.10 eV above the valence-band top and 0.47 eV below the conduction-band bottom. No negative state was found to be stable in the gap (but no starting structure put a second electron into the first one's distortion).", "Counting from the valence-band top, the study from r²SCAN's energies, in the same gap, has (+1/0) at 4.84 eV. That study's energy at a charge of 0 isn't plain r²SCAN's, whose self-interaction tends to spread a carrier. The trapped electron's energy is taken from its orbital, as calculated in the same structure without that carrier. Not all of that study's levels are settled.", "At a charge of +1, it has 4 La at 2.72 to 2.93 Å and 6 O at 2.97 to 3.23 Å, where O had 4 La at 2.40 to 2.44 Å and 4 O at 2.84 to 2.99 Å, and lies 0.6 Å off the site. At a charge of 0, with one unpaired electron and 59% of the atoms' spin on two La, it has 4 La at 2.72 to 2.95 Å and 6 O at 2.98 to 3.24 Å, where O had 4 La at 2.40 to 2.44 Å and 4 O at 2.84 to 2.99 Å, and lies 0.6 Å off the site.", "With self-interaction taken out, the study in r²SCAN traps an electron 0.73 eV from the conduction-band bottom, at a charge of 0. Methods can differ by half an eV or more on such a carrier, even on one structure.", "Much of the conduction-band bottom lies on La, whose 4f levels r²SCAN misplaces, so the defect's levels are less sure than usual. At a charge of −1 the extra electrons spread widely from each of the search's usual starting structures that settled in PBEsol, whose conduction band lies too low. A DX centre isn't ruled out.", "HSE06 often makes so wide a gap too narrow, by a few tenths of an eV or, in the widest, by over 2 eV, so levels may lie further from one edge or both than is given, and one just inside the true gap may be missed.", "The remaining notes are on the crystal's structure and ground state.", "The crystal lies 76 meV per atom above another structure of this formula, one from the Materials Project in space group P2_1/c."], "on_the_method": {"known_error": "Twenty donors' levels were 0.13 eV from measured ones on average, but the eight deeper than 0.1 eV were 0.3 off and the worst 1.2."}}, "run_times": {"this_property": ["Our DFT code, r²SCAN single point (48 atoms, 16 k-points): 11 s on 16 vCPUs (AMD EPYC).", "Our DFT code, HSE06 single point (48 atoms, 8 k-points): 3.7 min on 32 vCPUs (AMD EPYC).", "Our DFT code, r²SCAN single point with band energies (48 atoms, 30 k-points, bands at 4 k-points): 18 s on 16 vCPUs (AMD EPYC).", "Our DFT code, r²SCAN DFPT Γ-point phonons, permittivity and Born charges with their ground state (48 atoms, 16 k-points, further k-points of its own for the field's response): 2.8 min on 16 vCPUs (AMD EPYC).", "pydefect, finite-size charge corrections, 18 runs: 2 to 4 s each on 4 vCPUs (AMD EPYC), summing to 46 s.", "Its runs, timed or not, include those on the perfect crystal, and the semilocal search for the defect's structures."]}}